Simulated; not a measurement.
{"formula": "NaUBrCl4", "space_group": "C2/m", "property": "effective masses", "method": {"name": "r²SCAN+U without spin–orbit coupling or phonons, as the bare bands' conductivity masses, averaged over each edge's carriers at 300 K", "program": "The DFT code and BoltzTraP2 26.3.1"}, "notes": ["A carrier's mass is the harmonic mean over directions.", "The distance to the next band is the least at one k-point, among the states within 0.1 eV of the edge.", "A density-of-states mass is that of one band with both spins which would hold as many carriers.", "The moments are held in their order, which a real crystal may have lost at 300 K. Another order, even of nearly the same energy, can halve or double a heavy mass.", "Values are capped at 50 mₑ. A heavier mass is only rough, and the interpolation's noise can make it far too light.", "These masses can depend strongly on the U, and with the same U two codes differed by a quarter in one of our tests. Real carriers in such a crystal may hop as small polarons, which are left out.", "In reality an actinide's 5f bands are much changed by spin–orbit coupling and by correlation, which are left out, so the figures for any edge that is made of them are only a rough guide.", "Coordinates of k are in the reciprocal axes of the conventional cell.", "The remaining notes are on the crystal's structure and ground state.", "The ground state's moments on uranium are the spins alone, without the orbital moments that spin–orbit coupling brings. The real moments on uranium, and their order, may be quite different, or they may vanish.", "In our tests on UO₂, CeO₂ and CeF₃, the gap in r²SCAN+U was about 1 to 3 eV too narrow (against the measured gaps in Chen and Kaltsoyannis, J. Phys. Chem. C 126, 11426, 2022; Lukens et al., Chemical Science, 2023; and Itoh et al., Journal of Luminescence, 2009).", "With spin–orbit coupling a gap in r²SCAN+U is usually too narrow, so it needn't be nearer the real one than the gap without.", "r²SCAN+U can choose the wrong magnetic order, or give one to a crystal that really has none."], "caution": "Some of these results are doubtful; see the notes after them.", "values": {"electron_mass_mₑ": "over 50", "electron_masses_by_direction_mₑ": {"along b": "over 50", "at 14° from c": "over 50", "at 14° from the normal to the bc plane": "over 50"}, "electron_density_of_states_mass_mₑ": 12, "effective_density_of_conduction_states_at_300_K_per_cm3": 1.1e+21, "conduction_bottom_at": "zone-boundary point k = (1, 0, 0)", "distance_to_the_next_conduction_band_of_its_spin_eV": 0.01, "distance_to_the_conduction_bottom_of_the_other_spin_eV": 0.97, "hole_mass_mₑ": 23, "hole_masses_by_direction_mₑ": {"at 2° from [101]": 8.2, "along b": "over 50", "at 11° from [10−1]": "over 50"}, "hole_density_of_states_mass_mₑ": 11, "effective_density_of_valence_states_at_300_K_per_cm3": 9e+20, "valence_top_at": "zone-boundary point k = (1, 0, 0)", "distance_to_the_next_valence_band_of_its_spin_eV": 0.02, "distance_to_the_valence_top_of_the_other_spin_eV": 1.08}, "structure": {"cell": {"a": 12.186, "b": 8.989, "c": 9.944, "beta": 111.1}, "sites": [["Na", "4i", 0.1141, 0, 0.3865], ["U", "4i", 0.3603, 0, 0.7885], ["Br", "4i", 0.3821, 0, 0.0863], ["Cl", "4i", 0.1266, 0, 0.6749], ["Cl", "4i", 0.3588, 0, 0.5292], ["Cl", "8j", 0.1321, 0.2134, 0.1996]], "relaxed_in": "r²SCAN+U (U = 1 eV on uranium)", "starting_structure": "a calculated one from the Alexandria database"}, "ground_state": {"method": "r²SCAN+U", "program": "dft", "energy_above_hull_meV_per_atom": 40, "magnetic_order": "ferromagnetic", "kind_of_order_is_decided_in_this_method": false}, "notes_on_the_results": {"notes": ["Electrons, whose edge lies at the zone-boundary point k = (1, 0, 0): 77 mₑ along b, 90 at 14° from c and 170 at 14° from the normal to the bc plane, with a harmonic mean of 100. Their density-of-states mass, that of one band with both spins which would hold as many carriers as all their valleys do, is 12.2 mₑ. At the edge's own wavevector, the next band of its spin lies 0.08 eV higher. Among the states within 0.1 eV of the edge, that vertical distance falls to about 0.01 eV. The other spin's edge lies about 0.97 eV higher.", "Holes, whose edge lies at the zone-boundary point k = (1, 0, 0): 8.25 mₑ at 2° from [101], 180 along b and 340 at 11° from [10−1], with a harmonic mean of 23.1. Their density-of-states mass, that of one band with both spins which would hold as many carriers as all their valleys do, is 10.8 mₑ. At the edge's own wavevector, the next band of its spin lies 0.08 eV lower. Among the states within 0.1 eV of the edge, that vertical distance falls to about 0.02 eV. The other spin's edge lies about 1.08 eV lower.", "The gap of these bands, 1.75 eV, is well under HSE06's, 3.13, so their edges may be other states than the real ones, or have other shapes.", "The remaining notes are on the crystal's structure and ground state.", "The magnetic order is undecided, since the lowest states are too close to rank with confidence."], "on_the_method": {"known_error": "We have no test on magnets or on bands as narrow as its electrons' and holes', whose masses depend strongly on the functional and the U, and whose real carriers often hop as small polarons."}}, "run_times": {"this_property": ["r²SCAN+U single point with band energies, 5 runs (14 atoms, 72 k-points, spin-polarised): from 73 s (bands at 1 k-point) to 4.4 min (bands at 320 k-points) on 16 vCPUs (Intel Xeon), summing to 11 min.", "BoltzTraP2, band interpolation and Boltzmann transport (14 atoms, 9 bands, 124 irreducible k-points): 2 s on 4 vCPUs (AMD EPYC).", "Together these used 3.0 vCPU-hours."]}}